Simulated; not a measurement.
{"title": "SiCl₂ leaving (*Ge)SiCl₃, on Ge(111), with one H on each top Ge atom", "sort": "elimination of a divalent product", "process": "chemical etching, by neutral molecules or atoms in a vacuum, with no ions, light or solvent", "equation": "(*Ge)SiCl₃ → *GeCl + SiCl₂(g)", "notation": "A star marks an atom that is bound to the rest of the solid, a dot a dangling bond, and (g) one molecule or atom in the gas.", "surface": "Ge(111), with one H on each top Ge atom. In place of one H, a further Si atom with Cl, Cl and Cl was bound to the surface.", "series": [{"series": "A surface atom hands back one end group and leaves with two (the surface: Ge(111), with one H on each top Ge atom; the site: 1; the atom's bonds to the solid: 1; the added atom: Si; the group that moves: Cl)", "what_changes": "the atom's end groups", "here": "Cl₃"}, {"series": "A surface atom hands back one end group and leaves with two (the surface: Ge(111), with one H on each top Ge atom; the site: 1; the atom's end groups: X₃; the atom's bonds to the solid: 1; the added atom: Si; the group that moves: X)", "what_changes": "the halogen X", "here": "Cl"}], "method": {"slab": "The slab was cut from the bulk crystal, with 3 bilayers and an H-capped back. The lowest bilayer and its H are held. For this record DFT relaxed all but the 27 held atoms of the slab's 75 (Ge₅₄SiH₁₇Cl₃), in a periodic cell of 12.00 by 12.00 Å at 120° (1.25 nm²) that is 27.5 Å high. The cell's sides and the held atoms' places were set beforehand, with our DFT code, another plane-wave PAW code.", "dft": "Plane-wave PAW DFT in VASP 6.6.1, with a cutoff of 500 eV, a 2×2 mesh of k-points shifted from Γ by 0.5 and 0.5 of a step, Gaussian smearing of 0.01 eV and a dipole correction. Each gas is one molecule in a box, at the same cutoff. The PAW datasets are VASP's Cl_h, Ge_GW, Ge_d, H_GW and Si, whose projectors are applied in real space on slabs. Of an element's two, the one with the d shell as valence is for its atoms in the bonds that the search named, those that leave, those bound to N, O or F before the step, and a gas's. Structures were converged on r²SCAN+rVV10's own forces, to 0.045 eV/Å unless a doubt says otherwise, by our optimiser, in which a learned potential only chooses the next point. Each energy is then a single point from a fresh start, with its total moment held at a whole number. Where a closed shell on a slab had orbitals that polarise easily, or a narrow gap, a start with opposed moments was tried too, and a triplet if that won, if the gap was narrow or, in r²SCAN+rVV10, if one atom had filled and empty levels close together. A molecule with a small gap was tried at other total moments. Other methods began from r²SCAN+rVV10's moments, and on a slab kept an open shell's total. The lowest state is given, and that search can miss a lower one. The values in HSE06-D3(BJ), rev-vdW-DF2 and RPBE are such single points on r²SCAN+rVV10's structures, and not those methods' own minima or saddles. RPBE has no dispersion term, so can put a state that dispersion binds, as it does a large adsorbed molecule, far too high. Short launches in RPBE start each run, seed its spins, and print the charges of r²SCAN+rVV10's orbitals, which they then hold still. Their energies and forces, of which VASP can warn, aren't used. HSE06's exact exchange is on VASP's coarser grid (PRECFOCK = Fast), which by an estimate puts about 1% of such cases off by 0.02 to 0.05 eV, or over 10% of a small value.", "search": "Paths were searched with the potential PET-MAD (PET-MAD-S 1.6, learned from r²SCAN without spin), with D3(BJ) added. From 3 choices of reacting atoms it relaxed 106 poses with the bonds half made, tried to climb from 12 of them to saddles, and drove the bonds from 10 other starts, and found 22 paths, repeats included. 4 of the lowest paths were then tried in DFT. The record gives the lowest, preferring those without side reactions. Each saddle has a negative curvature in DFT, and was followed down on both sides. A lower path, or another reaction altogether, may exist. Beside those counts, a second search from 30 new starts, with another learned potential, offered DFT two further paths. The lowest product was also sought by a second search, from new starts.", "clusters": "A value “on a cluster” is the slab's in HSE06-D3(BJ), plus the named method's less HSE06-D3(BJ)'s on H9Cl3Ge4Si, which is cut from each structure around the reacting atoms, with H on its 9 cut bonds. A gas is its own cluster. Those runs are PySCF's, all-electron and scalar-relativistic (X2C), with density fitting and no counterpoise correction. The functionals are in x2c-TZVPPall with added diffuse functions, and the VV10 and rVV10 terms are evaluated on densities that were converged without them. Whatever the cluster leaves out, such as most of a molecule's binding by dispersion, stays the hybrid's. As a test of the cut, the change from r²SCAN+rVV10 to HSE06-D3(BJ) in the reaction energy differs by 0.14 eV between cluster and slab, or 6% of that value. In six steps of deposition, ωB97M-V's values on a cluster lay a mean 0.07 eV (6%) from its values on the whole slab in our DFT code, mostly binding more, and 0.19 eV (25%) for one adsorption.", "zero_point_terms": "They are harmonic, from the vibrations of 8 atoms at and around the reacting bonds, with all the others held. DFT's are from central differences of 0.03 Å, which soften the turning of an X–H, so that a free H₂'s or HF's reads up to about 200i cm⁻¹. "}, "known_errors": ["Against seven measured activation energies of eliminations from silanes, halodisilanes and germanes in the gas, r²SCAN+rVV10 with zero-point terms was off by 0.18 eV on average (8%), and missed our mark on the changes between like reactions (0.28 eV off, or about 100% of their mean size). On those molecules ωB97M-V (7%) and CCSD(T) (5%) met our marks. Taking SiF₂, SiCl₂, GeCl₂ or GeBr₂ out of a whole dimer on a perfect (100) terrace needed about twice the energy that their measured desorption temperatures imply (2.1 eV or 93% more, for an assumed prefactor of 10¹⁴ per second), which missed our mark, so a real face probably loses them by another route. These checks, and any counts of repeated searches, are from calculations in our DFT code, another code. The quickest 26 of 28 steps that were searched afresh in both codes had the same sort of outcome, though in one a search found only a part of the path. Their r²SCAN+rVV10 barriers and other energies differed by a mean 0.018 eV (under 2%), and by at most 0.05 eV but for two reaction energies (0.13 and 0.28 eV), whose searches probably found different products. The other 2 weren't compared.", "In a random 44 steps with a whole barrier, a harder search from another seed moved that by a mean 0.04 eV (3%), and lowered no highest saddle by over 0.05 eV, but in two it found only a barrier 0.3 or 0.5 eV (5 or 48%) higher. Of eight with a partial or stray path, it lowered one by 1.05 eV (75% of those barriers' mean). Of 11 with no barrier, it gave a saddle in one. ", "Energies are electronic ones, extrapolated to no smearing, with no zero-point, thermal or entropy terms and no spin–orbit coupling. They hold for this slab and coverage, and the slab's size wasn't varied for this case."], "reacting_bonds": {"mechanism_searched": "The reacting Si atom hands Cl to the Ge atom below it, and leaves.", "site_and_mechanism": "directly", "bonds_to_form": ["Ge46–Cl75"], "bonds_to_break": ["Si72–Cl75", "Si72–Ge46"]}, "outcome": "One saddle was found on the path. After that the new bonds are made, but what leaves had to be dragged off, and fell back when it was let go, so the path's end is no minimum. The path's end lies 0.19 eV above the saddle, so the whole step needs more than its barrier. The step's largest rise is from the surface before the step to the products apart.", "values": [{"quantity": "barrier, for a part of the step", "definition": "The energy of the saddle less that of the surface before the step. The path itself starts 0.04 eV above the latter, and no barrier between those two was calculated.", "eV": {"r²SCAN+rVV10": 1.99, "HSE06-D3(BJ)": 1.98, "rev-vdW-DF2": 1.69, "RPBE": 1.74, "ωB97M-V on a cluster": 1.95}, "agreement": "The slab's 3 methods with dispersion span 0.30 eV, or 15% of r²SCAN+rVV10's value.", "zero_point_term_to_add_eV": {"r²SCAN+rVV10": -0.04}}, {"quantity": "largest rise", "definition": "Each method's own largest rise from one state to a later one, between the reactants and the products, among the states that it calculated. In r²SCAN+rVV10 it's from the surface before the step to the products apart.", "eV": {"r²SCAN+rVV10": 2.32, "HSE06-D3(BJ)": 2.45, "rev-vdW-DF2": 2.01, "RPBE": 1.74, "ωB97M-V on a cluster": 2.2}, "agreement": "The slab's 3 methods with dispersion span 0.44 eV, or 19% of r²SCAN+rVV10's value.", "zero_point_term_to_add_eV": {"r²SCAN+rVV10": -0.06}}, {"quantity": "reaction energy", "definition": "The energy of the products apart less that of the surface before the step. It's negative where the step releases energy. The surface after was relaxed from this path's end, and may not be in its lowest form.", "eV": {"r²SCAN+rVV10": 2.32, "HSE06-D3(BJ)": 2.45, "rev-vdW-DF2": 2.01, "RPBE": 1.34, "ωB97M-V on a cluster": 2.2}, "agreement": "The slab's 3 methods with dispersion agree on the sign, and span 0.44 eV, or 19% of r²SCAN+rVV10's value. RPBE, without dispersion, has the same sign as r²SCAN+rVV10.", "zero_point_term_to_add_eV": {"r²SCAN+rVV10": -0.06}}], "notes": ["Where two minima follow each other on the path, the saddle between them wasn't located. They can differ in conformation or in bonding.", "A separate search over sites and conformers found no product of this equation alone that lies more than 0.05 eV below this path's.", "No rate is given, since the barrier or the vibrations that were calculated don't support one."], "states": {"about": "All of these are r²SCAN+rVV10's, unless a key names another method. An atom's number is its place in the cell, and a bonded neighbour is any atom within about 1.3 times the sum of the covalent radii, which at a saddle can be a mere contact. Energies count from the surface before the step, with any arriving gas far away. An imaginary wavenumber is from DFT's curvature along a direction that the optimiser's model gave, so its size is roughly a lower limit. A slab's gap and edges are those of the whole thin slab at its k-points, surface states and underside included, so they aren't the material's own. Those points omit Γ, so they can overstate even the slab's gap, and serve only to compare states. Where a molecule has no bound empty level, its LUMO is a state of its box. The dipole is the whole cell's, and is positive where its positive end is on top. Bader's charges are left out where their basins were doubtful, and on a slab with covalent bonds between like atoms, where their signs can mislead. Hirshfeld's are on another scale, and are usually several times smaller. ", "in_order": [{"state": "the surface before the step", "is": "a minimum", "energy_eV": 0.0, "lengths_Å": {"Ge46–Cl75": 3.66, "Si72–Cl75": 2.05, "Si72–Ge46": 2.37}, "bonded_neighbours_Å": {"Ge46": "Si72 2.37, Ge39 2.44, Ge40 2.45, Ge37 2.45", "Si72": "Cl75 2.05, Cl73 2.05, Cl74 2.05, Ge46 2.37", "Cl75": "Si72 2.05"}, "hirshfeld_charges_e": {"Ge46": -0.02, "Si72": 0.26, "Cl75": -0.07}, "gap_eV": {"r²SCAN+rVV10": 1.49, "HSE06-D3(BJ)": 1.82}, "band_edges_from_the_vacuum_eV": {"r²SCAN+rVV10": {"highest_filled": -4.97, "lowest_empty": -3.48}, "HSE06-D3(BJ)": {"highest_filled": -5.17, "lowest_empty": -3.34}}, "dipole_e_Å": -0.19}, {"state": "the path's start", "is": "a minimum", "energy_eV": 0.04, "lengths_Å": {"Ge46–Cl75": 3.68, "Si72–Cl75": 2.05, "Si72–Ge46": 2.39}}, {"state": "the saddle", "is": "a saddle", "energy_eV": 1.99, "lengths_Å": {"Ge46–Cl75": 2.45, "Si72–Cl75": 2.34, "Si72–Ge46": 2.9}, "angles_deg": {"Si72–Cl75–Ge46": 74, "Si72–Ge46–Cl75": 51}, "bonded_neighbours_Å": {"Ge46": "Ge39 2.45, Ge40 2.45, Ge37 2.46, Cl75 2.45", "Si72": "Cl73 2.09, Cl74 2.10, Cl75 2.34", "Cl75": "Si72 2.34, Ge46 2.45"}, "hirshfeld_charges_e": {"Ge46": 0.09, "Si72": 0.18, "Cl75": -0.05}, "gap_eV": {"r²SCAN+rVV10": 1.27, "HSE06-D3(BJ)": 1.63}, "dipole_e_Å": -0.51}, {"state": "intermediate 1", "is": "a minimum", "energy_eV": 1.9, "lengths_Å": {"Ge46–Cl75": 2.29, "Si72–Cl75": 2.53, "Si72–Ge46": 3.48}}, {"state": "the path's end", "is": "no minimum, but the point to which the atoms were dragged", "energy_eV": 2.18, "lengths_Å": {"Ge46–Cl75": 2.21, "Si72–Cl75": 3.75, "Si72–Ge46": 5.63}}, {"state": "the surface after the step", "is": "a minimum", "lengths_Å": {"Ge46–Cl75": 2.2}, "bonded_neighbours_Å": {"Ge46": "Cl75 2.20, Ge39 2.44, Ge40 2.44, Ge37 2.44", "Cl75": "Ge46 2.20"}, "hirshfeld_charges_e": {"Ge46": 0.1, "Cl75": -0.16}, "gap_eV": {"r²SCAN+rVV10": 1.49, "HSE06-D3(BJ)": 1.82}, "band_edges_from_the_vacuum_eV": {"r²SCAN+rVV10": {"highest_filled": -4.99, "lowest_empty": -3.5}, "HSE06-D3(BJ)": {"highest_filled": -5.18, "lowest_empty": -3.36}}, "dipole_e_Å": -0.21}, {"state": "the leaving gas", "is": "a molecule of SiCl₂", "bonded_neighbours_Å": {"Si72": "Cl74 2.08, Cl73 2.08"}, "hirshfeld_charges_e": {"Si72": 0.26}, "homo_lumo_gap_eV": {"r²SCAN+rVV10": 3.3, "HSE06-D3(BJ)": 4.11}}]}, "structures": {"about": "Positions in Å of the reacting groups and the atoms that hold them, with the vacuum along +z. The minima and saddles are r²SCAN+rVV10's. The slab is periodic in its plane, so two bonded atoms may be printed a cell apart.", "the path's start": "Ge37 1.99 8.09 14.09; Ge39 4.00 4.61 14.09; Ge40 6.01 8.09 14.09; Ge46 4.00 6.93 14.88; Si72 4.01 6.92 17.27; Cl73 4.00 5.02 18.03; Cl74 5.66 7.86 18.03; Cl75 2.37 7.88 18.03", "the saddle": "Ge37 2.00 8.08 14.01; Ge39 4.02 4.55 14.10; Ge40 6.06 8.11 14.12; Ge46 4.03 6.90 14.77; Si72 5.35 6.25 17.27; Cl73 4.87 4.79 18.69; Cl74 6.21 7.78 18.42; Cl75 3.22 7.20 17.07", "the surface after the step": "Ge37 1.98 8.09 14.05; Ge39 4.01 4.59 14.05; Ge40 6.03 8.10 14.05; Ge46 4.01 6.93 14.76; Cl75 4.01 6.92 16.96"}, "run_times": ["relaxations with the learned potential PET-MAD and D3(BJ) (75 atoms): 58 s on 8 vCPUs (AMD EPYC).", "search for the step's paths with the learned potential PET-MAD and D3(BJ) (75 atoms): 406 s on 16 vCPUs (AMD EPYC).", "starts for a second search with the learned potential PET-MAD and D3(BJ) (75 atoms): 142 s on 8 vCPUs (Intel Xeon).", "searches for saddles and their ends with a learned potential, and not DFT (75 atoms): 5 s on one shared H100.", "single points on a second search's paths with the learned potential PET-MAD and D3(BJ) (75 atoms): 29 s on 4 vCPUs (AMD EPYC).", "search for the lowest product with the learned potential PET-MAD and D3(BJ) (75 atoms): 94 s on 16 vCPUs (AMD EPYC).", "first guesses at the step's saddles with the learned potential PET-MAD and D3(BJ) (75 atoms): 125 s on 16 vCPUs (Intel Xeon).", "relaxations with a learned potential, and not DFT (72 atoms): 9 s on one shared H100.", "checks of the proposed structures with the learned potential PET-MAD and D3(BJ) (75 atoms): 20 s on 8 vCPUs (AMD EPYC).", "single points of a molecule or a capped cluster in HSE06-D3(BJ), ωB97M-V, r²SCAN+rVV10, in a triple-zeta basis, in PySCF, 2 runs (17 atoms): 146 to 149 s each on 16 vCPUs (AMD EPYC, Intel Xeon).", "single points of a molecule or a capped cluster in HSE06-D3(BJ), ωB97M-V, r²SCAN+rVV10, in a triple-zeta basis, in PySCF, 2 runs (3 to 14 atoms): 25 to 129 s each on 8 vCPUs (Intel Xeon)."]}